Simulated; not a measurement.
{"formula": "LaPtZnGe2", "space_group": "P4/nmm", "property": "orbital make-up of the electronic states", "method": {"name": "r²SCAN, with Löwdin's projections of the states", "program": "our DFT code", "known_error": "In our tests on 61 crystals, our DFT code and VASP agreed within 0.05 eV on a centre and 1 point on a share nine times in ten, but another choice of orbitals often changes a share by 10 to 60% of itself, and typically moves a centre by 0.1 eV, or by 0.3 for an early metal's d and 0.7 for a metal's p."}, "notes": ["Our DFT code projects the states on free atoms' orbitals, made orthogonal by Löwdin's method, and our own script averages over energy, so counts and shares are approximate.", "A shell's centre is the mean energy of the middle 80% of its filled states, over all its element's atoms, and its marks are the means around their 10% and 90% points. Its count includes its share of the bonds, so a formally empty shell has one too.", "In our tests against measurement (in arXiv:1505.05245 and arXiv:2007.11150), r²SCAN put the d states of Zn and Cd 1.6 to 3.2 eV too high.", "Energies are from the Fermi level, and states are counted down to −12 eV, or −17 for La 5d, Zn 3d, Ge 4s and Ge 4p. A shell may have gaps between its marks, so its centre is a mean and needn't be a level. Weight in a distant band can pull a mark far out, and the centre too.", "Densities of states are of both spins, and are converged to about 5%, except beside narrow peaks and in dips. Those at the Fermi level are averaged over about 0.1 eV, so beside a steep edge they take in its tail.", "The rest of the states lies in shells that aren't named, such as most elements' outer s, or in no orbital, as between the atoms. Most metals' empty p shells aren't projected on, so their neighbours' counts and shares take in part of that weight.", "The d shell of La is wide enough to take in part of the neighbours' states, so its weight in the filled states and at the Fermi level can be too high.", "The f shell of La is empty in the free atom, so its count is mixed in from other states, and its weight in the filled states and at the Fermi level depends much on the projection.", "These states are calculated without spin–orbit coupling, which would split Pt 5d."], "values": {"filled_shells": {"La 5d": {"electrons_per_atom": 2.2, "centre_eV": -2.91, "lower_mark_eV": -8.4, "upper_mark_eV": -0.5}, "La 4f": {"electrons_per_atom": 0.2, "centre_eV": -1.83, "lower_mark_eV": -5.6, "upper_mark_eV": -0.2}, "Pt 5d": {"electrons_per_atom": 8.9, "centre_eV": -4.19, "lower_mark_eV": -6.1, "upper_mark_eV": -2.2}, "Zn 3d": {"electrons_per_atom": 9.9, "centre_eV": -7.71, "lower_mark_eV": -7.9, "upper_mark_eV": -7.5}, "Ge 4s": {"electrons_per_atom": 1.5, "centre_eV": -9.01, "lower_mark_eV": -10.9, "upper_mark_eV": -3.1}, "Ge 4p": {"electrons_per_atom": 3.1, "centre_eV": -3.42, "lower_mark_eV": -6.7, "upper_mark_eV": -0.9}}, "states_at_the_fermi_level_per_eV_per_atom": 0.29, "mean_states_per_eV_per_atom_in_ranges_from_the_fermi_level": {"−1.5 to 0 eV": 0.39, "−0.3 to 0 eV": 0.33, "0 to 0.3 eV": 0.27, "0 to 1.5 eV": 0.32}, "shares_at_the_fermi_level_percent": {"Ge 4p": 34, "La 5d": 29, "Pt 5d": 13, "La 4f": 6, "Ge 4s": 4, "Zn 3d": 1, "the rest": 13}, "states_at_the_fermi_level_per_eV_per_atom_of_its_element": {"La 5d": 0.41, "La 4f": 0.079, "Pt 5d": 0.19, "Zn 3d": 0.01, "Ge 4s": 0.032, "Ge 4p": 0.25}}, "structure": {"origin_choice": 2, "cell": {"a": 4.37, "c": 10.335}, "sites": [["La", "2c", 0.25, 0.25, 0.2585], ["Pt", "2c", 0.25, 0.25, 0.6191], ["Zn", "2a", 0.75, 0.25, 0], ["Ge", "2b", 0.75, 0.25, 0.5], ["Ge", "2c", 0.25, 0.25, 0.8604]], "relaxed_in": "r²SCAN", "starting_structure": "a guess, made by putting other elements into another crystal's structure, and relaxing or resizing it with learned potentials"}, "ground_state": {"method": "r²SCAN", "program": "our DFT code", "energy_above_hull_meV_per_atom": 0, "magnetic_order": "none"}, "notes_on_the_results": {"notes": ["Within 1.5 eV of the Fermi level the density of states, per eV and atom and averaged over about 0.1 eV, is highest (0.75) at the upper end of that range. Within 1.5 eV of the Fermi level it is lowest (0.16) at +0.80 eV."]}, "run_times": {"this_property": ["Our DFT code, r²SCAN single point with density of states (10 atoms, 256 k-points, 1,575-point k-mesh for the density of states): 17 s on 16 vCPUs (AMD EPYC)."]}}